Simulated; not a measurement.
{"formula": "Nd2Co2Al", "space_group": "Immm", "property": "orbital make-up of the electronic states", "method": {"name": "r²SCAN, with Löwdin's projections of the states", "program": "our DFT code", "known_error": "In our tests on 61 crystals, our DFT code and VASP agreed within 0.05 eV on a centre and 1 point on a share nine times in ten, but another choice of orbitals often changes a share by 10 to 60% of itself, and typically moves a centre by 0.1 eV, or by 0.3 for an early metal's d and 0.7 for a metal's p."}, "notes": ["Our DFT code projects the states on free atoms' orbitals, made orthogonal by Löwdin's method, and our own script averages over energy, so counts and shares are approximate.", "A shell's centre is the mean energy of the middle 80% of its filled states, over all its element's atoms, and its marks are the means around their 10% and 90% points. Its count includes its share of the bonds, so a formally empty shell has one too.", "Energies are from the Fermi level, and states are counted down to −12 eV, or −17 for Nd 5d and Al 3p. A shell may have gaps between its marks, so its centre is a mean and needn't be a level. Weight in a distant band can pull a mark far out, and the centre too.", "Densities of states are of both spins, and are converged to about 5%, except beside narrow peaks and in dips. Those at the Fermi level are averaged over about 0.1 eV, so beside a steep edge they take in its tail.", "The rest of the states lies in shells that aren't named, such as most elements' outer s, or in no orbital, as between the atoms. Most metals' empty p shells aren't projected on, so their neighbours' counts and shares take in part of that weight.", "The d shell of Nd is wide enough to take in part of the neighbours' states, so its weight in the filled states and at the Fermi level can be too high.", "The remaining notes are on the crystal's structure and ground state.", "Nd is calculated as trivalent, with its 4f electrons held in the core, so their moment and levels are left out. Its PAW file is pslibrary's, regenerated with an added f projector that was set by agreement with VASP.", "r²SCAN puts the magnetic metals Cr, Fe and Co too low in energy beside many of their compounds, so one that has been made can seem unstable, most of all where that element is among its competing phases.", "r²SCAN can give a metal moments that are too large, or that the real one lacks, and can choose the wrong order."], "values": {"filled_shells": {"Nd 5d": {"electrons_per_atom": 2.3, "centre_eV": -1.95, "lower_mark_eV": -4.4, "upper_mark_eV": -0.4}, "Co 3d": {"electrons_per_atom": 7.8, "centre_eV": -2.07, "lower_mark_eV": -3.4, "upper_mark_eV": -0.8}, "Al 3p": {"electrons_per_atom": 2.4, "centre_eV": -2.22, "lower_mark_eV": -4.2, "upper_mark_eV": -0.4}}, "states_at_the_fermi_level_per_eV_per_atom": 0.56, "mean_states_per_eV_per_atom_in_ranges_from_the_fermi_level": {"−1.5 to 0 eV": 1.08, "−0.3 to 0 eV": 0.62, "0 to 0.3 eV": 0.84, "0 to 1.5 eV": 1.05}, "shares_at_the_fermi_level_percent": {"Nd 5d": 39, "Co 3d": 33, "Al 3p": 16, "the rest": 12}, "states_at_the_fermi_level_per_eV_per_atom_of_its_element": {"Nd 5d": 0.56, "Co 3d": 0.46, "Al 3p": 0.46}}, "structure": {"cell": {"a": 4.292, "b": 5.156, "c": 9.285}, "sites": [["Nd", "4i", 0, 0, 0.3069], ["Co", "4g", 0, 0.2666, 0], ["Al", "2b", 0, 0.5, 0.5]], "relaxed_in": "r²SCAN", "starting_structure": "a calculated one from the Materials Project"}, "ground_state": {"method": "r²SCAN", "program": "our DFT code", "energy_above_hull_meV_per_atom": 76, "magnetic_order_without_4f_moments": "ferromagnetic"}, "repeats": [{"of": "the analysis of the shells", "report": ["Our own script projected VASP's r²SCAN states of our DFT code's structure on free atoms' orbitals, made orthogonal by Löwdin's method, so counts and shares are approximate.", "Filled states per atom, of the shells that this analysis covers, with their centre, and in brackets their mean energies around the 10% and the 90% mark: Nd 5d, 2.4 electrons at −1.97 eV (−4.46 to −0.42); Co 3d, 7.8 electrons at −2.07 eV (−3.37 to −0.76); Al 3p, 2.3 electrons at −2.19 eV (−4.23 to −0.41).", "Energies are from the Fermi level, and states are counted down to −12 eV, or −17 for Nd 5d and Al 3p. A shell may have gaps between its marks, and a little weight in a distant band can pull either one far out. The d shell of Nd is wide enough to take in part of its neighbours' states, so its count can be too high."]}, {"of": "the analysis of the Fermi level", "report": ["Our own script projected VASP's r²SCAN states of our DFT code's structure on free atoms' orbitals, made orthogonal by Löwdin's method, so counts and shares are approximate.", "States at the Fermi level, per eV and per atom of each element: Nd 5d 0.549, Co 3d 0.449 and Al 3p 0.452. So the states there are 40% Nd 5d, 32% Co 3d, 16% Al 3p and 12% in other orbitals. The d shell of Nd is wide enough to take in part of its neighbours' states, so its share can be too high.", "All the states, of both spins, per eV and atom: 0.555 at the Fermi level. Below it they average 0.623 over 0.3 eV and 1.085 over 1.5 eV, and above it 0.838 and 1.055.", "Within 1.5 eV of the Fermi level, and averaged over about 0.1 eV, that density is highest (1.73) at −0.80 eV. It is lowest (0.55) at the Fermi level."]}], "notes_on_the_results": {"notes": ["Within 1.5 eV of the Fermi level the density of states, per eV and atom and averaged over about 0.1 eV, is highest (1.74) at −0.80 eV. Within 1.5 eV of the Fermi level it is lowest (0.56) at −0.05 eV."]}, "run_times": {"this_property": ["Our DFT code, r²SCAN single point with density of states (5 atoms, 9×9×9 k-mesh, 17×17×17 k-mesh for the density of states, spin-polarised): 44 s on 16 vCPUs (AMD EPYC)."]}}